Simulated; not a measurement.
{"formula": "BaCa(SeO4)2", "space_group": "R-3", "property": "relaxed structure and formation energy", "method": {"name": "r²SCAN", "program": "dft", "known_error": "On oxides and halides in our tests, it missed measured formation enthalpies by 0.07 eV per atom and volumes by 1% on average. Its competing phases and elements may have used any of our builds. Put on one zero, their energies agreed within 0.13 meV per atom in nine of ten, but about one magnetic run in fifty ended in another state."}, "notes": ["A learned potential took the relaxation's first steps, and DFT finished it. No distortion of lower symmetry was looked for, except any that an order of spins or orbitals brings, so the crystal may be unstable against one.", "The hull is built from a list of measured and predicted phases of these elements, in the same method. Most of those were relaxed by a learned potential and then loosely by DFT, which in a few left the potential's cell as it was.", "A label such as O1 counts that element's sites, in the structure's order.", "The formation energy is relative to bcc Ba, fcc Ca, trigonal Se and O₂ molecules.", "Our list of phases has no other structure of this formula, so none was compared.", "The gap in r²SCAN is typically 20 to 30% too narrow, by our tests."], "structure": {"cell": {"a": 5.222, "c": 22.931}, "sites": [["Ba", "3a", 0, 0, 0], ["Ca", "3b", 0, 0, 0.5], ["Se", "6c", 0, 0, 0.2502], ["O", "6c", 0, 0, 0.3221], ["O", "18f", 0.0164, 0.3083, 0.7716]], "relaxed_in": "r²SCAN", "before_relaxation": {"source": "a calculated one from the Alexandria database", "space_group": "R-3", "cell": {"a": 5.3, "c": 23.508}, "sites": [["Ba", "3a", 0, 0, 0], ["Ca", "3b", 0, 0, 0.5], ["Se", "6c", 0, 0, 0.2494], ["O", "6c", 0, 0, 0.3208], ["O", "18f", 0.0132, 0.3079, 0.7719]]}}, "values": {"formation_energy_eV_per_atom": -1.809, "energy_above_hull_meV_per_atom": 36, "cohesive_energy_eV_per_atom": 4.47, "band_gap_eV": 4.8, "gap_is_direct": true, "least_direct_gap_eV": 4.8, "density_g_per_cm3": 4.26, "volume_Å3_per_atom": 15.04, "magnetic_order": "none", "dimensions_of_bonding": 3, "is_polar": false, "nearest_neighbours_Å": {"Se–O": 1.65, "Ca–O": 2.37, "Ba–O": 2.99}, "neighbours": {"Ba": "12 O (6 at 2.99 and 6 at 3.03 Å) [BaO₁₂ cuboctahedron]", "Ca": "6 O at 2.37 Å [CaO₆ octahedron]", "Se": "4 O at 1.65 Å [SeO₄ tetrahedron]", "O1": "1 Se at 1.65 Å and 3 Ba at 3.03 Å", "O2": "1 Se at 1.65 Å, 1 Ca at 2.37 Å and 1 Ba at 2.99 Å"}, "lowest_mixture_of_other_formulas": [{"formula": "BaSeO4", "space_group": "Pnma", "share_of_atoms": 0.5, "formation_energy_eV_per_atom": -1.875, "structure_is_from": "the Materials Project"}, {"formula": "CaSeO4", "space_group": "Cmce", "share_of_atoms": 0.5, "formation_energy_eV_per_atom": -1.815, "structure_is_from": "the Materials Project"}], "energy_above_that_mixture_meV_per_atom": 36}, "notes_on_the_results": {"notes": ["Through its 12 O, Ba shares edges with 6 Ba and 6 Se, and corners with 6 Ca. Through its 6 O, Ca shares corners with 6 Ba and 6 Se. Through its 4 O, Se shares edges with 3 Ba, and corners with 3 Ca.", "No moments survive from a start with parallel spins.", "The band gap is direct, at Γ."]}, "run_times": {"relaxation_and_ground_state": ["The learned potential PET-MAD, first guess at the structure, which DFT may not use (12 atoms): 16 s on 4 vCPUs (AMD EPYC).", "r²SCAN single point, 2 runs (12 atoms): 8 s (49 k-points, spin-polarised) and 13 s (196 k-points) on 4 vCPUs (AMD EPYC).", "r²SCAN relaxation (12 atoms, 49 k-points, 5 steps): 9 s on 4 vCPUs (AMD EPYC).", "r²SCAN single point with band energies, 2 runs (12 atoms, 49 k-points): 7 s (bands at 3 k-points) and 16 s (bands at 68 k-points) on 4 vCPUs (AMD EPYC).", "Together these used 4.6 vCPU-minutes."]}}